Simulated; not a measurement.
{"formula": "FeSe2", "space_group": "Pa-3", "property": "point defect", "of": {"defect": "I on Se's site"}, "method": {"name": "HSE06 supercell at one k-point, with the atoms held where r²SCAN left them after a search in PBEsol, and corrected for its size", "program": "VASP 6.6.1, with our DFT code for the band gap and the permittivities, and pydefect 0.10.1 for the correction"}, "notes": ["Only the nearest neighbours are listed, so longer bonds may be left out.", "A shallow level's depth isn't the hybrid's own, since the model takes its mass and permittivity from the study in r²SCAN. HSE06 may make the gap of a non-magnetic compound of Fe far too wide, as it does pyrite's by over 1 eV, so levels may lie nearer one edge or both than is given.", "The remaining notes are on the crystal's structure and ground state.", "A real form can lie above another if it is made at high pressure or temperature. DFT can also misrank two forms, as r²SCAN puts rutile above anatase, and hcp Co above bcc."], "caution": "Some of these results are doubtful; see the notes after them.", "structure": {"cell": {"a": 5.771}, "sites": [["Fe", "4a", 0, 0, 0], ["Se", "8c", 0.3775, 0.3775, 0.3775]], "relaxed_in": "r²SCAN", "starting_structure": "a calculated one from the Materials Project"}, "values": {"host_band_gap_eV": 1.58, "stable_charges": [1, 0], "transition_levels": [{"charges": "+1/0", "above_valence_band_eV": 1.57, "below_conduction_band_eV": 0.01, "kind": "shallow donor"}]}, "ground_state": {"method": "r²SCAN", "program": "our DFT code", "energy_above_hull_meV_per_atom": 52, "magnetic_order": "none"}, "notes_on_the_results": {"notes": ["Charges from +1 to −1 were calculated, in a supercell of 48 atoms whose images lie 10.0 Å apart. There, at one mean-value k-point, away from Γ, VASP relaxed ten defect structures with PBEsol, and then, with r²SCAN, the best at each charge that the defect held. A relaxation stops, often at its first step in the second functional, once it is predicted to gain under 4 meV more in the first or 8 meV in the second, and that gain is counted. One that runs out of steps may have up to 50 meV left. The size correction (after Kumagai and Oba) uses a static permittivity of 21, from our DFT code's perturbation theory with r²SCAN. That functional gives this crystal a direct gap of only 0.47 eV, so the permittivity is a rough one, from a coarse k-mesh that avoids the points of high symmetry.", "VASP then ran HSE06 on two of the defect's structures and on the perfect cell, with the atoms held. Those are the states that were stable in r²SCAN or might become so, and the hybrid hasn't tested any other charge. The valence-band top is the perfect cell's highest level, moved by r²SCAN's step from its k-point to the true top, and the gap of 1.6 eV is HSE06's by our DFT code.", "As the Fermi level rises through the gap, the defect's charge goes from +1 to 0. (+1/0) is shallow: no deeper state of its electron was found, and a hydrogen-like model with a calculated band mass of 0.35 free-electron masses binds it by roughly 0.01 eV. No negative state was found to be stable in the gap.", "Counting from the valence-band top, the study from r²SCAN's energies, in the same gap, has (+1/0) shallow, about 0.01 eV from the conduction-band bottom by a hydrogen-like model.", "At a charge of +1, it has 3 Fe at 2.46 Å and 1 Se at 2.63 Å, where Se had 3 Fe at 2.40 Å and 1 Se at 2.45 Å.", "At a charge of 0, HSE06 leaves a force of 1.0 eV/Å, net of any in the perfect cell, on an atom of a localised state that misses being stable by 0.31 eV, so that state might gain up to some tenths of an eV by relaxing.", "This method can miss carriers that trap themselves on low-spin Co in its oxides, so it may miss one on Fe here, and a shallow level may in truth be deep. At a charge of −1 the extra electrons spread widely from each of the search's usual starting structures that settled in PBEsol, whose conduction band lies too low. So four distorted starting structures were relaxed again at a k-point where that band lies 0.35 eV higher. None gave a settled structure with those electrons localised in the gap. A DX centre isn't ruled out.", "The remaining notes are on the crystal's structure and ground state.", "Another structure of this formula, a measured one (COD 9017436) in space group Pnnm, lies 31 meV per atom below the crystal.", "In r²SCAN, a gap as narrow as this crystal's is often half the real one, or less."], "on_the_method": {"known_error": "Twenty donors' levels were 0.13 eV from measured ones on average, but the eight deeper than 0.1 eV were 0.3 off and the worst 1.2."}}, "run_times": {"this_property": ["Our DFT code, r²SCAN single point (12 atoms, 54 k-points): 8 s on 4 vCPUs (Intel Xeon).", "Our DFT code, HSE06 single point with band energies (12 atoms, 5×5×5 k-mesh, bands at 1 k-point): 2.2 min on 16 vCPUs (Intel Xeon).", "Our DFT code, r²SCAN single point with band energies (12 atoms, 5×5×5 k-mesh, bands at 4 k-points): 4 s on 4 vCPUs (AMD EPYC).", "Our DFT code, r²SCAN DFPT permittivity and Born charges with their ground state (12 atoms, 54 k-points): 4.0 min on 4 vCPUs (AMD EPYC).", "Our DFT code, r²SCAN DFPT Γ-point phonons with their ground state (12 atoms, 54 k-points): 12 min on 16 vCPUs (Intel Xeon).", "pydefect, finite-size charge corrections, 10 runs: 2 to 3 s each on 4 vCPUs (AMD EPYC), summing to 23 s.", "Its runs, timed or not, include those on the perfect crystal, and the semilocal search for the defect's structures."]}}